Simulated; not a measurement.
{"formula": "CaZrO3", "space_group": "Pnma", "property": "point defect", "of": {"defect": "Li on Ca's site"}, "method": {"name": "r²SCAN supercell at one k-point, searched from several starting structures in PBEsol, corrected for its size, and set against HSE06's band edges, with the energies of the states that are stable or nearly so from a larger supercell of 200 atoms", "program": "VASP 6.6.1, with our DFT code for the band edges and the permittivity, and pydefect 0.10.1 for the correction", "known_error": "Twenty-four acceptors' levels were 0.26 eV from measured ones on average, and mostly too deep, and localised holes were up to 0.8 eV too deep; formation energies were 0.5 eV off for Schottky and Frenkel pairs, nearly all in halides, and a like calculation of neutral oxygen vacancies was 0.8 eV off; those tests had no larger supercell, with which 21 acceptors' error fell from 0.22 to 0.16 eV."}, "notes": ["Charges from +1 to −1 were calculated, in a supercell of 80 atoms whose images lie 11.2 Å apart. There, at one mean-value k-point, away from Γ, VASP relaxed 16 defect structures with PBEsol, and then, with r²SCAN, the best at each charge that the defect held. A relaxation stops, often at its first step in the second functional, once it is predicted to gain under 4 meV more in the first or 8 meV in the second, and that gain is counted. One that runs out of steps may have up to 50 meV left. The size correction (after Kumagai and Oba) uses a static permittivity of 29 to 53 by axis.", "The remaining notes are on the crystal's structure and ground state.", "The gap in r²SCAN is typically 20 to 30% too narrow, by our tests."], "caution": "Some of these results are doubtful; see the notes after them.", "values": {"host_band_gap_eV": 5.64, "stable_charges": [1, 0, -1], "transition_levels": [{"charges": "+1/0", "above_valence_band_eV": null, "below_conduction_band_eV": null}, {"charges": "0/-1", "above_valence_band_eV": 0.95, "below_conduction_band_eV": 4.69, "kind": "hole localised at the defect"}], "formation_energy_with_fermi_level_at_valence_band_top_eV": {"+1": 0.98, "0": 1.93, "-1": 2.88}, "formation_energy_with_fermi_level_in_mid_gap_eV": 0.06, "growth_for_these_energies": {"favours_the_defect": "most", "chemical_potentials_from_elements_at_0_K_eV": {"Li": -2.7, "Ca": -5.63}, "in_equilibrium_with": ["O₂ gas at 1000 K and 1 bar", "solid Ca₂Zr₇O₁₆ (structure by analogy)", "solid Li₂ZrO₃ from the Materials Project"]}, "unpaired_electrons": {"+1": 0, "0": 1, "-1": 0}, "capture_of_a_carrier": {"charge_before": 0, "captures": "electron", "zero_phonon_line_eV": 4.69, "relaxation_energy_eV": 1.23, "mean_phonon_energy_meV": 51, "huang_rhys_factor": 24.1, "classical_barrier_to_nonradiative_capture_eV": 2.42, "emission_peak_if_radiative_eV": 3.46, "emission_width_at_300_K_eV": 0.68}}, "structure": {"cell": {"a": 5.771, "b": 8.013, "c": 5.579}, "sites": [["Ca", "4c", 0.0516, 0.25, 0.4862], ["Zr", "4a", 0, 0, 0], ["O", "4c", 0.4583, 0.25, 0.6078], ["O", "8d", 0.2002, 0.5573, 0.6975]], "relaxed_in": "r²SCAN", "starting_structure": "a measured one from the Crystallography Open Database"}, "ground_state": {"method": "r²SCAN", "program": "our DFT code", "energy_above_hull_meV_per_atom": 0, "magnetic_order": "none"}, "notes_on_the_results": {"notes": ["Aligned by the mean electrostatic potential, HSE06's valence-band top lies 0.73 eV below r²SCAN's, and its conduction-band bottom 0.34 eV above r²SCAN's, whose gap is 4.57 eV with the supercell's settings. Unless it is said below, a deep level stays put while those edges move, so its depth changes by that edge's shift.", "With r²SCAN, VASP also relaxed the states that are stable or nearly so in a larger supercell, of 200 atoms whose images lie 14.9 Å apart, and corrected them likewise. That changed their energies by +0.04 eV at +1, −0.01 eV at 0 with the hole trapped and 0.00 eV at −1. The results include those changes, while the structures, the relaxation that follows a capture and any other state's energy are the first cell's. Counting from the valence-band top, the first cell alone gave (+1/−1) at 0.97 eV.", "The level (+1/0) isn't settled, since if the localised hole comes out too deep, it comes out too near the valence band. The crossing (+1/−1) doesn't depend on that, and lies 0.95 eV above the valence-band top. At the level (0/−1) the hole is localised on a single O (one with 1 Ca and 2 Zr neighbours). Its energy is taken from the orbital that it empties, in the distorted cell with that orbital filled, since r²SCAN would spread it out, and moves with the valence-band top from r²SCAN to HSE06.", "At a charge of −1, it has 3 O at 2.01 to 2.06 Å, where Ca had 6 O at 2.33 to 2.65 Å (of which 3 O are now 3.44 to 3.56 Å away), and lies 0.9 Å off the site. At a charge of +1, it has 4 O at 1.98 to 2.35 Å, where Ca had 6 O at 2.33 to 2.65 Å (of which 2 O are now 3.10 Å away), and lies 0.4 Å off the site, and 2 O atoms have moved 0.8 Å off their sites. At a charge of 0 the defect has the localised hole. 76% of its orbital is on one O. The O's 2 bonds to Zr, of 2.06 Å, lengthen by 0.17 Å, and its bond to Ca, of 2.31 Å, lengthens by 0.06 Å.", "At a charge of 0 the defect can capture an electron from the conduction-band bottom, which frees 4.69 eV. The atoms then move, by 2.6 amu^½ Å in mass-weighted distance, and give 1.23 eV to phonons, so the emission peaks at 3.46 eV. Of that relaxation, 0.37 eV is the correction for the cell's size, mostly for the ions' polarisation beyond it. The motion and its forces are only those within the cell. By the forces that set off that motion, the phonons' mean energy is 51 meV, and so the Huang–Rhys factor is 24. That makes the band 0.59 eV wide at half its height in the cold, and 0.68 eV at 300 K. The two states' parabolas cross 2.4 eV up, which is the classical barrier to capture without light. Any error in HSE06's gap passes into these energies. Stiff modes rule the phonons' mean energy, so the Huang–Rhys factor is a lower bound. In our tests in GaN, this method's emission peaks were 0.15 to 0.9 eV too low.", "By this method a hole also traps itself in the perfect crystal, by 0.69 eV, so no more than the rest of its depth binds it to the defect.", "These numbers aren't settled, and are only for information. Counted from the valence-band top, the runs put the level (+1/0) at 0.94 eV.", "O₂ is taken as no richer than at 1000 K and 1 bar, and all else is at 0 K. With the Fermi level less than 2.76 eV below the conduction-band bottom its energy is below zero, so it would form until it had pushed the Fermi level back.", "The charge 0 is stable by only 0.01 eV, which is within this method's error, so it may not be stable at all. This Li has no valence electron left to give once the defect's charge is −1, so at +1 the further holes are on the host's atoms, some of which may have formed a new bond. Only the nearest neighbours are listed, so longer bonds may be left out. HSE06 often makes so wide a gap too narrow, by a few tenths of an eV or, in the widest, by over 2 eV, so levels may lie further from one edge or both than is given, and one just inside the true gap may be missed. The edges' error also passes into the formation energies of charged states, and of those with a shallow or localised carrier.", "The remaining notes are on the crystal's structure and ground state.", "Learned potentials relaxed some other structures of this formula and put them higher, and DFT didn't calculate them, so one may still be lower."]}, "run_times": {"this_property": ["Our DFT code, r²SCAN single point (20 atoms, 36 k-points): 9 s on 4 vCPUs (Intel Xeon 6975P-C).", "Our DFT code, HSE06 single point with band energies (20 atoms, 24 k-points, bands at 5 k-points): 79 s on 16 vCPUs (Intel Xeon).", "Our DFT code, r²SCAN single point with band energies (20 atoms, 90 k-points, bands at 4 k-points): 9 s on 4 vCPUs (AMD EPYC 9R45).", "Our DFT code, r²SCAN DFPT Γ-point phonons, permittivity and Born charges with their ground state (20 atoms, 36 k-points, further k-points of its own for the field's response): 32 s on 16 vCPUs (AMD EPYC).", "pydefect, finite-size charge corrections, 27 runs: 2 to 3 s each on 4 vCPUs, summing to 75 s.", "Its runs, timed or not, include those on the perfect crystal, and any on an element, but not those behind its hull of competing phases."]}}